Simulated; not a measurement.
{"formula": "Sc11Pt4Al9", "space_group": "Cmmm", "property": "Bader charges", "method": {"name": "r²SCAN, with Bader's analysis of the density", "program": "our DFT code", "known_error": "In our tests on over 100 crystals, our DFT code's and VASP's mean charges of an element differed by 0.01 e in the median, and by about 0.3 e at most, in perchlorates, where our DFT code's match a calculation with all the electrons."}, "notes": ["Sites are numbered by element in the order of the structure's list, and are given only where an element's atoms differ by 0.05 e or more.", "A Bader charge is not an oxidation state: in a salt it's usually smaller, and in an alloy it also counts how the atoms share the space.", "Our own script averages the atoms' charges, and gives any maximum of the density on a bond between two like atoms of a non-metal or metalloid to those atoms.", "Electrons between the atoms, as in an electride, count as an atom's unless the density has a maximum there.", "The values leave out spin–orbit coupling."], "values": {"mean_charges_e": {"Sc": 1.45, "Pt": -2.54, "Al": -0.65}, "charges_of_unlike_sites_e": {"Sc1": 1.32, "Sc2": 1.6, "Sc3": 1.32, "Sc4": 1.59, "Sc5": 1.42, "Al1": 0.09, "Al2": -0.79, "Al3": -0.69}, "mean_basin_volumes_Å3": {"Sc": 11.8, "Pt": 28.8, "Al": 23.4}}, "structure": {"cell": {"a": 13.483, "b": 20.35, "c": 3.322}, "sites": [["Sc", "2a", 0, 0, 0], ["Sc", "4g", 0.304, 0, 0], ["Sc", "4i", 0, 0.1611, 0], ["Sc", "4i", 0, 0.3714, 0], ["Sc", "8p", 0.2352, 0.1746, 0], ["Pt", "8q", 0.1568, 0.3974, 0.5], ["Al", "2c", 0.5, 0, 0.5], ["Al", "8q", 0.1027, 0.2649, 0.5], ["Al", "8q", 0.1435, 0.071, 0.5]], "relaxed_in": "r²SCAN", "starting_structure": "a calculated one from the Alexandria database"}, "ground_state": {"method": "r²SCAN", "program": "our DFT code", "energy_above_hull_meV_per_atom": 5, "magnetic_order": "none"}, "run_times": {"this_property": ["Our DFT code, r²SCAN single point with Bader charges (24 atoms, 192 k-points): 29 s on 16 vCPUs (AMD EPYC)."]}}